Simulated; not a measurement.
{"material": "amorphous SiO₂/largely crystalline HfO₂ with an oxide layer of 75% Sn and 25% Na", "family": "dipole layers between amorphous silica and largely crystalline hafnia", "design": {"dopant": "Na", "codopant": "Sn", "share": 75}, "added_cations_1e14_per_cm2": {"Na": 1.81, "Sn": 5.44}, "method": "Learned potentials made this structure. NEP89 quenched the two films, and PET-MAD relaxed them, and then, with every mass set to 25 u, melted the middle of the stack at 5000 K, held it at 3200 K for 4.5 ps, cooled it to 1400 K in 9 ps and then to 100 K, and relaxed it. r²SCAN at 500 eV (PAW, Γ point, dipole correction) then relaxed it for up to 12 steps, towards 0.12 eV/Å. Atoms tagged 0 stayed where the potentials put them, and those tagged 2 moved as one body. The undoped stacks' and crystalline oxides' values were calculated beforehand in the DFT code, with the same PAW files. A threshold shift is the vacuum step of a blank, which is the same stack with a layer of HfO₂, less this stack's.", "check_against_measurements": "This method missed its check: for six elements, differences between mean shifts were 0.32 V off, where 0.25 was allowed and predicting no change gives 0.44. That supports a large change's direction, and not its size. The other quantities are unchecked. No measured shift was compared for Na. No measured shift was compared for Sn.", "limits": "There is no silicon channel, gate metal or fixed charge, and the layer was put at the interface by hand. The potentials have no explicit long-range electrostatics. PET-MAD's energies favour large dipoles more than r²SCAN's do, so it probably exaggerates differences between layers. The slab's free faces can set its gap. The melt's height is fixed by an assumed volume for each oxide, which the added thickness mostly repeats.", "note": "This is one small glass. Its step scatters from glass to glass by 0.6 to 1.2 V, depending on the layer, so only the mean of many is a prediction. A state's shares are as the DFT code divides it among the atoms, and another division would give other shares.", "zero_of_the_shifts": "The blank only adds HfO₂ to HfO₂, which should shift nothing, yet its vacuum step lies 0.26 ± 0.05 V from that of the stack with no layer, for an unknown cause. So the zero of these shifts is unsure by about that much, and those from the blank were mostly more negative than the measured ones.", "threshold_shift_of_all_cells_V": {"mean": -0.454, "standard_error": 0.077, "cells": 123, "mean_from_the_stack_with_no_layer": -0.196}, "r2SCAN": {"vacuum_step_hafnia_less_silica_eV": -1.557, "slab_gap_eV": 3.481, "highest_filled_state_shares": {"Si": 0.03, "O": 0.96, "Hf": 0.01, "Sn": 0.0, "Na": 0.0}, "lowest_empty_state_shares": {"Si": 0.03, "O": 0.59, "Hf": 0.05, "Sn": 0.31, "Na": 0.02}, "threshold_shift_V": 0.161, "largest_force_left_eV_per_angstrom": 0.767, "dopants": {"Na": {"effective_coordination_number": 3.88, "oxygen_bond_angstrom": 2.434, "share_of_its_oxygens_on_Si": 0.33, "share_of_its_oxygens_on_Hf": 0.78}, "Sn": {"effective_coordination_number": 4.77, "oxygen_bond_angstrom": 2.003, "share_of_its_oxygens_on_Si": 0.32, "share_of_its_oxygens_on_Hf": 0.56}}, "Si_O_Si_bridges": 42, "oxygens_on_one_Si": 12, "O_O_bonds": 0}, "structure_from_the_learned_potentials": {"cell_angstrom": [10.5, 10.5, 29.0], "elements": "Si O O Si O O O O O O O O O O Si O O O O Si O Si O Si O O O Si O O Si O Si Si O O O O O Si O O Si Si Si Si Si O O O O O O Si Si O O O Si Si Si Si O O O O O O Si Si O O O O Hf O O Hf Hf O O Hf O O O O O Hf Hf O O Hf Hf O O Hf O O O O O Hf O O O Hf Hf Hf O O Hf O O O Hf O O O O O O O O Hf O Hf Hf Hf Hf O O O O O O O O Hf Hf Hf Hf O O O Sn O O O O O Na O O Sn O Na Sn O O O O O Sn Sn Sn", "tags": "100111110011010010000000101011011001100100010100000110010011110011111001221221222221111112221121211121212221121212221122112211212111221212221111111111111111111111111", "positions_angstrom": [[5.349, 5.176, 10.123], [6.033, 1.217, 6.493], [3.886, 8.082, 8.809], [3.701, 2.81, 11.344], [7.878, 8.306, 12.498], [0.149, 7.676, 12.155], [10.034, 0.906, 9.878], [5.047, 6.617, 10.778], [4.447, 2.524, 8.22], [1.002, 2.716, 5.456], [2.748, 2.996, 12.625], [8.352, 2.237, 11.627], [8.086, 0.843, 8.179], [1.41, 8.05, 9.897], [3.244, 1.565, 8.749], [6.092, 9.52, 8.025], [0.25, 3.143, 11.281], [9.304, 9.105, 8.228], [6.905, 5.936, 6.222], [1.547, 9.244, 6.06], [5.449, 5.414, 8.472], [9.769, 4.477, 8.689], [0.288, 3.91, 7.589], [2.596, 6.413, 6.183], [6.753, 0.135, 12.704], [10.462, 9.365, 5.781], [8.119, 9.9, 10.509], [6.982, 0.121, 7.195], [7.544, 4.859, 14.223], [6.678, 4.602, 10.85], [2.14, 1.703, 6.071], [1.31, 4.082, 17.47], [4.583, 7.964, 11.528], [4.805, 9.402, 8.996], [7.857, 9.764, 6.127], [8.977, 3.245, 9.333], [2.982, 7.839, 11.872], [8.753, 5.523, 7.999], [1.642, 5.239, 5.585], [1.607, 2.776, 13.758], [5.622, 3.816, 6.32], [9.032, 7.354, 6.164], [8.516, 5.862, 6.435], [8.084, 9.877, 12.141], [4.952, 2.414, 6.669], [0.528, 10.327, 13.31], [9.152, 8.893, 6.593], [4.192, 6.049, 6.164], [2.104, 0.169, 5.519], [2.278, 7.878, 5.478], [9.487, 4.816, 5.574], [2.882, 1.926, 10.258], [1.192, 1.219, 13.811], [5.515, 5.344, 6.836], [2.284, 7.912, 8.56], [5.066, 9.256, 10.619], [2.138, 6.531, 7.738], [2.01, 1.713, 7.707], [8.939, 10.388, 9.206], [1.457, 8.304, 11.496], [0.256, 4.806, 11.439], [9.556, 2.325, 10.54], [3.814, 0.082, 8.587], [1.738, 9.137, 7.664], [0.074, 5.265, 9.872], [9.449, 10.44, 12.867], [4.117, 4.202, 10.612], [5.067, 2.024, 11.783], [5.739, 1.332, 13.107], [0.465, 4.179, 5.999], [3.65, 2.209, 5.722], [4.541, 1.008, 14.118], [7.399, 10.051, 23.477], [2.152, 3.04, 23.495], [2.868, 8.655, 19.521], [2.152, 10.044, 23.482], [4.595, 6.537, 23.544], [10.268, 8.217, 18.889], [6.024, 3.04, 22.003], [9.839, 3.044, 23.541], [7.399, 3.047, 23.471], [0.779, 10.045, 22.011], [9.841, 6.547, 23.534], [2.061, 6.432, 15.559], [6.26, 6.416, 19.824], [2.908, 1.277, 16.692], [1.408, 5.353, 12.329], [3.304, 3.2, 16.872], [7.394, 4.667, 19.432], [2.151, 6.547, 23.493], [4.595, 3.035, 23.538], [0.781, 3.046, 22.02], [2.016, 4.76, 19.351], [1.712, 8.587, 17.92], [10.164, 4.795, 21.725], [5.877, 8.015, 14.836], [2.188, 8.292, 21.531], [8.774, 6.766, 18.928], [3.461, 0.021, 19.4], [5.072, 3.528, 16.161], [7.436, 8.294, 21.526], [8.576, 6.624, 16.622], [10.162, 8.296, 21.719], [0.945, 9.872, 19.914], [2.191, 4.797, 21.538], [8.694, 8.295, 23.108], [3.443, 1.287, 23.116], [5.128, 1.311, 19.298], [4.38, 7.811, 18.681], [7.437, 4.802, 21.522], [1.745, 1.265, 19.27], [4.594, 10.037, 23.541], [6.974, 5.062, 17.392], [9.84, 10.045, 23.534], [8.69, 1.295, 23.105], [7.434, 1.296, 21.519], [2.371, 3.512, 15.075], [10.002, 6.408, 14.848], [10.163, 1.298, 21.721], [4.908, 1.288, 21.72], [3.513, 8.986, 15.617], [9.028, 3.695, 19.265], [4.913, 4.791, 21.728], [3.443, 8.287, 23.117], [6.12, 3.099, 19.815], [5.179, 6.301, 17.642], [8.691, 4.795, 23.108], [7.104, 8.33, 19.311], [6.025, 10.041, 22.008], [3.383, 2.56, 18.954], [4.946, 6.522, 15.75], [7.767, 7.404, 14.931], [2.187, 1.3, 21.531], [4.911, 8.289, 21.726], [8.711, 9.413, 18.93], [7.401, 6.546, 23.487], [3.647, 5.06, 18.237], [0.782, 6.546, 22.016], [6.03, 6.541, 22.014], [3.446, 4.788, 23.121], [0.732, 4.946, 15.428], [0.286, 1.368, 17.925], [6.068, 10.029, 19.884], [1.17, 6.588, 19.764], [9.805, 3.022, 17.627], [6.658, 2.543, 13.782], [1.398, 9.86, 12.012], [6.148, 9.786, 15.567], [10.1, 7.906, 16.924], [0.573, 9.293, 14.573], [3.197, 6.013, 13.429], [8.214, 2.362, 16.548], [1.045, 3.081, 19.948], [1.634, 8.316, 15.912], [0.217, 3.591, 14.03], [7.795, 0.136, 16.896], [4.427, 0.223, 15.934], [5.546, 1.041, 17.472], [5.177, 7.943, 13.02], [6.825, 7.716, 17.398], [9.206, 5.228, 12.133], [9.542, 4.782, 16.627], [6.948, 3.592, 15.646], [7.623, 3.891, 12.436], [9.129, 7.002, 13.224]]}, "structure_after_r2SCAN": {"cell_angstrom": [10.5, 10.5, 29.0], "elements": "Si O O Si O O O O O O O O O O Si O O O O Si O Si O Si O O O Si O O Si O Si Si O O O O O Si O O Si Si Si Si Si O O O O O O Si Si O O O Si Si Si Si O O O O O O Si Si O O O O Hf O O Hf Hf O O Hf O O O O O Hf Hf O O Hf Hf O O Hf O O O O O Hf O O O Hf Hf Hf O O Hf O O O Hf O O O O O O O O Hf O Hf Hf Hf Hf O O O O O O O O Hf Hf Hf Hf O O O Sn O O O O O Na O O Sn O Na Sn O O O O O Sn Sn Sn", "tags": "100111110011010010000000101011011001100100010100000110010011110011111001221221222221111112221121211121212221121212221122112211212111221212221111111111111111111111111", "positions_angstrom": [[5.352, 5.141, 10.11], [6.033, 1.217, 6.493], [3.886, 8.082, 8.809], [3.712, 2.725, 11.284], [7.93, 8.22, 12.046], [0.237, 7.373, 12.01], [10.072, 0.88, 9.837], [5.118, 6.579, 10.802], [4.447, 2.524, 8.22], [1.002, 2.716, 5.456], [2.723, 2.795, 12.528], [8.342, 2.162, 11.588], [8.086, 0.843, 8.179], [1.385, 7.946, 9.852], [3.244, 1.565, 8.749], [6.092, 9.52, 8.025], [0.243, 3.057, 11.272], [9.304, 9.105, 8.228], [6.905, 5.936, 6.222], [1.547, 9.244, 6.06], [5.449, 5.414, 8.472], [9.769, 4.477, 8.689], [0.288, 3.91, 7.589], [2.596, 6.413, 6.183], [6.747, 0.008, 12.73], [10.462, 9.365, 5.781], [8.013, 10.062, 10.425], [6.982, 0.121, 7.195], [7.519, 4.69, 14.191], [6.666, 4.51, 10.806], [2.14, 1.703, 6.071], [1.344, 3.694, 17.143], [4.628, 7.935, 11.524], [4.805, 9.402, 8.996], [7.857, 9.764, 6.127], [8.976, 3.24, 9.33], [3.016, 7.685, 11.826], [8.753, 5.523, 7.999], [1.642, 5.239, 5.585], [1.688, 2.379, 13.71], [5.622, 3.816, 6.32], [9.032, 7.354, 6.164], [8.516, 5.862, 6.435], [8.052, 9.836, 12.02], [4.952, 2.414, 6.669], [0.508, 10.095, 13.206], [9.152, 8.893, 6.593], [4.192, 6.049, 6.164], [2.104, 0.169, 5.519], [2.278, 7.878, 5.478], [9.487, 4.816, 5.574], [2.817, 1.92, 10.218], [1.43, 0.794, 13.796], [5.515, 5.344, 6.836], [2.284, 7.912, 8.56], [5.054, 9.245, 10.617], [2.138, 6.531, 7.738], [2.01, 1.713, 7.707], [8.95, 10.4, 9.169], [1.495, 8.14, 11.43], [0.195, 4.69, 11.503], [9.549, 2.276, 10.505], [3.814, 0.082, 8.587], [1.738, 9.137, 7.664], [0.132, 5.188, 9.93], [9.431, 10.321, 12.785], [4.111, 4.186, 10.666], [5.054, 1.858, 11.632], [5.668, 1.189, 12.992], [0.465, 4.179, 5.999], [3.65, 2.209, 5.722], [4.471, 0.852, 13.993], [7.481, 9.752, 23.042], [2.233, 2.741, 23.06], [3.009, 8.389, 19.103], [2.233, 9.745, 23.047], [4.676, 6.238, 23.108], [10.303, 7.876, 18.583], [6.105, 2.741, 21.568], [9.92, 2.744, 23.106], [7.48, 2.748, 23.036], [0.86, 9.746, 21.576], [9.922, 6.248, 23.099], [2.1, 6.15, 15.245], [6.28, 6.136, 19.426], [2.644, 1.024, 16.626], [1.195, 5.05, 12.73], [3.408, 2.995, 16.686], [7.644, 4.506, 19.046], [2.232, 6.248, 23.058], [4.676, 2.736, 23.103], [0.862, 2.747, 21.585], [1.938, 4.422, 18.985], [1.768, 8.192, 17.601], [10.245, 4.495, 21.29], [5.896, 7.983, 14.845], [2.269, 7.993, 21.096], [8.779, 6.375, 18.564], [3.534, -0.252, 18.856], [5.028, 3.896, 15.966], [7.517, 7.995, 21.091], [8.61, 6.301, 16.208], [10.244, 7.997, 21.284], [1.013, 9.584, 19.474], [2.272, 4.498, 21.103], [8.775, 7.996, 22.673], [3.525, 0.988, 22.681], [5.142, 1.177, 18.914], [4.497, 7.52, 18.24], [7.519, 4.503, 21.087], [1.739, 0.942, 18.676], [4.676, 9.738, 23.106], [7.102, 4.804, 17.052], [9.922, 9.746, 23.099], [8.772, 0.996, 22.67], [7.516, 0.996, 21.084], [2.491, 3.223, 14.883], [9.95, 6.235, 14.532], [10.244, 0.999, 21.286], [4.989, 0.989, 21.284], [3.386, 8.822, 15.29], [9.152, 3.405, 18.776], [4.994, 4.492, 21.293], [3.524, 7.988, 22.682], [6.222, 2.841, 19.397], [5.196, 5.867, 17.226], [8.772, 4.495, 22.673], [7.022, 8.052, 18.859], [6.106, 9.742, 21.573], [3.407, 2.364, 18.769], [4.868, 6.445, 15.432], [7.808, 7.411, 14.589], [2.269, 1.0, 21.096], [4.992, 7.989, 21.29], [8.703, 9.026, 18.555], [7.482, 6.247, 23.052], [3.573, 4.82, 17.922], [0.863, 6.246, 21.581], [6.111, 6.242, 21.578], [3.528, 4.489, 22.686], [0.738, 4.743, 14.809], [0.1, 0.981, 17.523], [6.09, 9.819, 19.381], [1.091, 6.248, 19.408], [9.891, 2.744, 17.111], [6.506, 2.456, 13.644], [1.338, 9.681, 11.876], [6.001, 9.712, 15.789], [10.122, 7.594, 16.624], [0.436, 8.962, 14.368], [3.38, 5.76, 13.326], [8.194, 2.077, 16.208], [1.037, 2.696, 19.53], [1.598, 7.986, 15.622], [0.186, 2.954, 14.007], [8.246, -0.179, 16.575], [4.198, 0.044, 15.784], [5.194, 1.466, 16.962], [5.253, 8.018, 12.989], [6.856, 7.369, 16.941], [9.138, 5.125, 12.065], [9.658, 4.519, 16.173], [6.859, 3.329, 15.515], [7.579, 3.79, 12.39], [9.083, 7.012, 12.992]]}, "run_times": ["melt and quench of 2 cells with the learned potential PET-MAD, 64 runs (165 atoms): 2,116 to 9,102 s each on 4 vCPUs (AMD EPYC, Intel Xeon).", "r²SCAN relaxation, 128 runs (165 atoms): 138 to 1,027 s each on 16 vCPUs (AMD EPYC, Intel Xeon).", "HSE06 single point, 4 runs (165 atoms): 750 to 912 s each on 16 vCPUs (Intel Xeon)."]}